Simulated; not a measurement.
{"film": "amorphous In–Hf–Zn oxide (In:Hf:Zn = 3:1:2)", "defect": "an oxygen vacancy", "series": "Oxygen vacancies in amorphous In–Hf–Zn oxide (In:Hf:Zn = 3:1:2), from site to site", "method": "Plane-wave PAW DFT in our DFT code, at the one k-point (¼, ¼, ¼) and at the film's own fixed lattice. r²SCAN found the structures, with the middle of a smooth cutoff at 330 eV in the searches and then at 540 eV. HSE06, DD-PBE0 and HISS are single points at those structures, at 510 eV. DD-PBE0 has 1/ε∞ = 0.251 of exact exchange, by the film's calculated ε∞, and HISS is a double range-separated hybrid. An even number of electrons was relaxed without spin, and then tested for a lower magnetic state in r²SCAN, but in the hybrids only at saddles with a narrow gap. \"HSE06, relaxed\" is no single point, but has each structure converged again in HSE06. At each charge DFT relaxed starting structures about the site, and for a full shell that stayed there a learned potential proposed more. The lowest form at the site was taken, which needn't be the lowest in the cell. Where hops were searched, it then settled, step by step, into any lower minimum that it reaches with its electrons kept, either over less than 0.2 eV or, if that minimum is no hop away, by a way no higher than its lowest hop. Values are for the settled form unless they say otherwise. A vacancy lies at that O site of the perfect film which is left over when all O are matched to those by the least movement, so it can move while trapped electrons stay on some of the same metals. An ionised one often settles at another site, and its main level then includes that move. Annealing, which wasn't done, would let an ionised one find lower sites and the glass close up further about it, and so raise its levels. Where no other start held two electrons, some moved metals or an O by 1 to 3 Å to make room for them, and how fast such a form arises is unknown. A formation energy has the Fermi level at the conduction edge, counts O from ½O₂ and H from ½H₂ at rest, and has Kumagai and Oba's correction for a charge's images. A level (q/q′) is the Fermi level at which those charges tie. Levels are counted from the same method's conduction edge in the perfect cell, with its atoms at rest, so a negative one is in the gap and a positive one in the band. That edge is at Γ, from a 2×2×2 mesh. Electrons that spread over more than a quarter of the atoms are the band's, and give no value. Atoms' shares and charges, lengths and harmonic wavenumbers are r²SCAN's. A free energy adds the ideal gas and three modes for each atom that comes or goes, and no other change in the film's vibrations or edges. To see whether the glass itself had relaxed, each full shell's form was undone, with any missing O put back in the best of up to 25 holes. A form one hop away wasn't, and may include such a gain. It's the end of one of the lowest few hops, and others may end lower. A metal counts as bonded to O and to H within 2.65 and 2.45 Å for In, 2.75 and 2.45 Å for Hf and 2.5 and 2.25 Å for Zn. A bond to O is broken or made if it passes that by 0.15 Å on both sides. Coordinates are in Å from the O, the vacant site, the H or the middle of two H.", "film's_making": "The film is modelled by 6 cubic and periodic cells of 145 atoms, with no surface and no hydrogen of their own. They're fully oxidised (In at +3, Hf at +4, Zn at +2), so no cation dopes them, and they have no carriers. A learned potential cooled each from a melt, at 30 K/ps from 1,900 to 700 K, at no pressure. Its cations began mixed at random, and cells so small can't show whether they would separate. 1 more of this film's cells was dropped for beginning to crystallise. r²SCAN relaxed the cells to zero pressure, though a cube keeps a shear stress, mostly of 1 to 2 GPa, and aged them: it put a vacancy (neutral, and +2) or a proton at each O, or a hydride beside each metal atom, relaxed, undid that and relaxed again, and kept forms that were over 0.04 eV lower with no O–O or metal–metal bond. A wider search can still find lower ones. A sputtered or ALD film isn't made so, and its structure may differ.", "known_errors": "A random sample of defects was repeated, across some tens of amorphous oxides of In or Sn with various other cations. At the same structures, 34 r²SCAN levels differed in VASP by 0.03 eV, and 70 formation energies by 0.05 (root mean squares; 2 and 4% of the gap). From each method's conduction edge, 136 levels lay on average 0.53 eV higher in r²SCAN than in the RPA with G₀W₀'s edge, and 0.38 higher in HSE06 (20 and 14% of G₀W₀'s gap). DD-PBE0's and HISS's differed from the RPA's by 2 and 4% of it (root mean squares), though their gaps are 19 and 23% wider. None of those was a one-electron level, or that of a hydroxyl's own search. The following tests are of the same methods in amorphous In–Ga–Zn oxides, and not in this film. At 34 sites r²SCAN's search was repeated with twice the effort and another seed. Of their 60 forms, 49 kept their energy within 0.05 eV. Seven came out lower, by up to 0.4 eV (about 30% of r²SCAN's gap), and four higher, by up to 0.75. Forms in five compositions were relaxed again in cells eight times as large, in r²SCAN at the lower cutoff and with no new search. Some bare vacancies then gave their electrons to the band, and fell by 0.4 to 1.5 eV (30% of r²SCAN's gap or more), so the small cell can hold forms that a film wouldn't. They were all three neutral ones whose filled level lay within 0.3 eV of the conduction edge, three of 13 from there to 0.7, and seven of nine at +1 within 0.6, but none of 13 deeper forms. With electrons kept at the defect, 39 levels moved by 0.05 eV (root mean square; 4% of that gap), and 81 formation energies by 0.06, but 20 others, in which more than five atoms move over 0.5 Å, by 0.18 (15%). Where the ionised vacancy barely stays at its site, how far it settles depends on the search. ", "lab_check": "Nothing that this method gives for defects in this film has been checked against measurements. Against six measured amorphous oxides with Sn or Mg, HSE06's gaps were on average 31% too narrow, and HISS's and DD-PBE0's 12 and 15% off (root mean squares). What follows is of the same method in oxides of In, Ga and Zn alone. We found no measured thermodynamic level or formation energy of this defect in an amorphous film, so those and their trends with composition are unchecked. In crystalline ZnO, each method makes the vacancy deep, with no stable +1 charge, as is observed. Its filled level's depth there was 32% (1.0 eV) less than its absorption peak's energy in HSE06, which misses our bar of 0.8 eV, and 9 to 11% less in DD-PBE0 and HISS. With no bar set, 53 neutral vacancies' filled levels in amorphous InGaZnO₄ were compared with the mean optical depths of states in two sorts of transistor, which were put down to vacancies only by comparison with DFT. On average HSE06's were 17 and 31% too shallow, DD-PBE0's 36 and 13% too deep, and HISS's within 15%. HSE06's gap of amorphous InGaZnO₄ is 21% under measured ones, and DD-PBE0's and HISS's are 8 to 9% over.", "cell": {"atoms": "In30 Hf10 Zn20 O85", "side_Å": 12.23, "film's_density_g/cm³": 7.16}, "site": "cell 6, site 107 (InHfZn), an O that was chosen at random, apart from its cell's others", "that_O_in_the_perfect_film": {"its_metals_(and_how_many_O_each_has)": "Zn at 1.90 Å (4 O), In at 2.07 Å (5 O), Hf at 2.09 Å (6 O)", "Bader_charge_e": -1.3, "electron's_potential_energy_over_the_mean_at_O_eV": 0.44, "atoms_within_3.5_Å_xyz": "O 0.00 0.00 0.00; Zn -0.39 -1.29 1.33; In 1.81 -0.02 -1.00; Hf -1.42 0.60 -1.41; O -2.16 1.43 0.32; O -1.69 -1.50 -1.48; O 0.46 0.74 -2.61; Zn -1.06 1.45 2.26; O 2.55 1.21 0.67; O -1.89 -0.40 2.29; O 1.79 -2.03 -1.50; O 0.81 1.23 2.87; O 1.12 -1.82 2.55; O 1.03 3.14 -0.76; In 1.39 2.78 1.41; In -0.08 -2.48 -2.37"}, "cell's_gap_eV": {"r²SCAN": 1.26, "HSE06": 2.25, "DD-PBE0": 2.96, "HISS": 3.13, "HSE06, relaxed": 2.32}, "calculated_static_permittivity_in_the_correction": 17.2, "charges": [{"charge": "+2", "starting_structures": "27, of which 5 went to another place or bonding", "has_settled_at_another_O_site": {"its_metals_(and_how_many_O_each_has)": "Zn at 1.98 Å (4 O), In at 2.08 Å (5 O), Hf at 2.11 Å (6 O)", "Bader_charge_e": -1.3, "electron's_potential_energy_over_the_mean_at_O_eV": 0.18}, "from_the_chosen_site_Å": 2.7, "film's_change": {"furthest_move": "O by 1.72 Å", "move_over_0.5_Å": "4 O, 1 In, 1 Zn and 1 Hf", "bonds_broken": "2 In–O, 1 Hf–O and 2 Zn–O", "bonds_made": "4 In–O, 2 Hf–O and 3 Zn–O"}, "atoms_within_3.5_Å_xyz": "O 1.40 0.69 0.67; In 1.84 -0.91 -0.87; O -1.37 2.07 -0.59; Hf 0.47 2.61 0.08; O -2.06 -1.40 -1.28; Zn 1.16 0.13 2.64; Zn -2.70 -1.13 0.48; O -0.37 0.28 -3.13; O -2.93 0.53 1.56; O 2.01 -2.71 0.20; O 0.96 -2.42 -2.23; In -2.38 0.32 -2.49", "formation_energy_eV": {"r²SCAN": 2.84, "HSE06": 3.18, "DD-PBE0": 3.84, "HISS": 4.4}, "of_which_the_images'_correction_in_r²SCAN_eV": 0.36, "a_lower_form_one_hop_away": {"hop": "the vacancy moves", "barrier_in_r²SCAN_eV": 0.69, "formation_energy_eV": {"r²SCAN": 2.33, "HSE06": 2.43, "DD-PBE0": 3.09, "HISS": 3.46}}, "formation_energy_at_the_chosen_site,_before_it_settles_eV": {"r²SCAN": 3.02, "HSE06": 3.19, "DD-PBE0": 3.85, "HISS": 4.22, "HSE06, relaxed": 3.21}}, {"charge": "+1", "starting_structures": "2, of which 2 gave electrons to the conduction band", "no_form": "r²SCAN found none here, and the hybrids weren't tried."}, {"charge": "0", "starting_structures": "34, of which 9 gave electrons to the conduction band", "trapped_electrons": {"of_the_highest_filled_level": "Zn with 3 O has 19% (and gains 0.44 e), In with 4 O has 18% (and gains 0.66 e)", "closest_of_those_metals": "Zn–In at 2.84 Å, against 3.46 in the perfect film"}, "film's_change": {"furthest_move": "O by 0.49 Å", "bonds_broken": "1 Zn–O", "bonds_made": "1 In–O and 1 Zn–O"}, "atoms_within_3.5_Å_xyz": "Zn -0.14 -1.25 1.21; In 1.65 -0.25 -0.76; Hf -1.57 0.60 -1.60; O -2.00 1.36 0.18; O 0.35 0.65 -2.48; O -1.62 -1.48 -1.41; O -1.68 -0.38 2.17; O 2.52 1.29 0.72; Zn -1.00 1.49 2.40; O 0.86 1.28 2.95; O 1.01 3.15 -0.73; O 1.94 -2.12 -1.83; O 1.18 -1.82 2.68; In -0.08 -2.50 -2.41", "trapped_electrons'_Kohn–Sham_level_eV": {"r²SCAN": -0.62, "HSE06": -1.16, "DD-PBE0": -1.84, "HISS": -1.63, "HSE06, relaxed": -1.25}, "formation_energy_eV": {"r²SCAN": 3.68, "HSE06": 3.47, "DD-PBE0": 3.49, "HISS": 3.96, "HSE06, relaxed": 3.47}}], "level_(+2/0)_from_the_conduction_edge_eV": {"r²SCAN": 0.42, "HSE06": 0.14, "DD-PBE0": -0.17, "HISS": -0.22}, "that_level_with_the_lower_forms_one_hop_away_eV": {"r²SCAN": 0.68, "HSE06": 0.52, "DD-PBE0": 0.2, "HISS": 0.25}, "stable_charge_at_the_conduction_edge,_before_any_hop": {"r²SCAN": "+2", "HSE06": "+2", "DD-PBE0": "0", "HISS": "0"}, "those_methods_agree_on_it": false, "levels_with_every_charge_at_the_chosen_site_eV": {"(+2/0)": {"r²SCAN": 0.33, "HSE06": 0.14, "DD-PBE0": -0.18, "HISS": -0.13, "HSE06, relaxed": 0.13}}, "notes": ["At charge +2, relaxing in HSE06 led to another structure, with a move of 1.1 Å, so that has no value.", "In DD-PBE0 and HISS, the other charge is the stable one after that hop."], "note_on_the_runs": "A run of rough relaxations has up to four, with the time of all and the steps of the longest.", "run_times": ["rough r²SCAN relaxations of a search, in our DFT code, 35 runs (144 to 145 atoms): 105 to 2,411 s each on 4 vCPUs (AMD EPYC, Intel Xeon).", "relaxations with a learned potential, and not DFT, 2 runs (144 atoms): 6 to 7 s each on one shared H100.", "r²SCAN relaxation and single point, in our DFT code, 4 runs (144 to 145 atoms): 249 to 307 s each on 8 vCPUs (AMD EPYC, Intel Xeon).", "single points in HSE06, DD-PBE0, HISS, with the search for lower states, in our DFT code, 4 runs (144 to 145 atoms): 43 to 62 s each on one H100.", "HSE06 relaxation and single point, in our DFT code, 4 runs (144 to 145 atoms): 22 to 24 s each on one H100.", "the molecule O₂ in each method, in our DFT code (2 atoms): 559 s on 8 vCPUs (Intel Xeon).", "r²SCAN force constants by finite differences, in our DFT code (145 atoms): 277 s on 8 vCPUs (Intel Xeon).", "single points in r²SCAN, HSE06, DD-PBE0, HISS, with the search for lower states, in our DFT code (145 atoms): 132 s on one H100.", "single points in HSE06, with the search for lower states, in our DFT code (145 atoms): 41 s on one H100."]}